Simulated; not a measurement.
{"formula": "NaAg2CrBr6", "space_group": "R3", "property": "electric field gradients and quadrupole couplings", "method": {"name": "r²SCAN+U+rVV10 (U = 1 eV on Cr)", "program": "dft", "known_error": "In our tests on 74 crystals, none a known magnet or with a U, 83 quadrupole couplings lay typically 10% from the measured ones, but small ones can be far off, and in four salts with nearly degenerate d orbitals Fe's Mössbauer splittings were mostly 1.6 to 3 times too large."}, "notes": ["The gradients are for atoms at rest. Vzz is the tensor's principal value of largest size. A coupling is the size of eQVzz/h, for the isotope's tabulated quadrupole moment Q (Stone, IAEA, INDC(NDS)-0833, 2021). A site's number counts its element's sites in the structure's order.", "The gradients are those of the magnetic state, whose order, uneven filling of the orbitals or slight distortion can give a site a gradient or an asymmetry that the structure's symmetry forbids. Where it makes a site's atoms differ, the largest is given. An NQR line leaves out the hyperfine field of that order, which would split it.", "The remaining notes are on the crystal's structure and ground state.", "In our tests on five chlorides and bromides, the gap in r²SCAN with a U was up to 1.5 eV too narrow.", "r²SCAN+U+rVV10 can choose the wrong magnetic order, or give one to a crystal that really has none."], "structure": {"cell": {"a": 6.98, "c": 18.47}, "sites": [["Na", "3a", 0, 0, 0], ["Ag", "3a", 0, 0, 0.1949], ["Ag", "3a", 0, 0, 0.711], ["Cr", "3a", 0, 0, 0.5073], ["Br", "9b", 0.0454, 0.3576, 0.096], ["Br", "9b", 0.0391, 0.6604, 0.2548]], "relaxed_in": "r²SCAN+U+rVV10 (U = 1 eV on Cr)", "starting_structure": "a calculated one from the Alexandria database"}, "values": {"sites": {"Na": {"Vzz_1e21_V_per_m2": 0.017, "asymmetry": 0.0, "isotope": "23Na", "quadrupole_coupling_size_MHz": 0.042, "highest_NQR_line_MHz": 0.021}, "Ag1": {"Vzz_1e21_V_per_m2": 3.55, "asymmetry": 0.0}, "Ag2": {"Vzz_1e21_V_per_m2": 1.94, "asymmetry": 0.0}, "Cr": {"Vzz_1e21_V_per_m2": 0.049, "asymmetry": 0.0, "isotope": "53Cr", "quadrupole_coupling_size_MHz": 0.177, "highest_NQR_line_MHz": 0.088}, "Br1": {"Vzz_1e21_V_per_m2": 24.3, "asymmetry": 0.64, "Vzz_axis": "towards a neighbouring Cr", "isotope": "79Br", "quadrupole_coupling_size_MHz": 181, "highest_NQR_line_MHz": 96.6}, "Br2": {"Vzz_1e21_V_per_m2": 21.5, "asymmetry": 0.77, "Vzz_axis": "towards a neighbouring Cr", "isotope": "79Br", "quadrupole_coupling_size_MHz": 160, "highest_NQR_line_MHz": 87.8}}}, "ground_state": {"method": "r²SCAN+U+rVV10", "program": "dft", "energy_above_hull_meV_per_atom": 48, "magnetic_order": "ferromagnetic"}, "notes_on_the_results": {"notes": ["By Löwdin's projections, Br1's p orbital along the axis of Vzz holds 1.70 electrons, and the two across it 1.90 each on average; Br2's p orbital along the axis of Vzz holds 1.70 electrons, and the two across it 1.90 each on average. These counts move charge from anions to cations, so they compare only between sites with like neighbours, and to about 0.03 electron. In our tests such counts followed large changes of a gradient, but not always those of about 10%."]}, "run_times": {"this_property": ["r²SCAN+U+rVV10 single point with electric field gradients (10 atoms, 256 k-points, spin-polarised): 23 s on 16 vCPUs (Intel Xeon).", "r²SCAN+U+rVV10 single point (10 atoms, 256 k-points, spin-polarised): 48 s on 16 vCPUs (Intel Xeon).", "Together these used 19 vCPU-minutes."]}}